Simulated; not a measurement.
{"formula": "CdS", "space_group": "F-43m", "property": "a dopant's or impurity's charge states, levels and formation energy", "of": {"defect": "Se on S's site"}, "series": ["Guests on S's site in CdS (F-43m)", "Se on S's site in different crystals"], "results": {"r²SCAN": {"method": {"name": "r²SCAN supercell at one k-point, searched from several starting structures in PBEsol, corrected for its size, and set against HSE06's band edges, with the energies of the states that are stable or nearly so from a larger supercell of 128 atoms", "program": "VASP 6.6.1 for the supercells and the alignment of the band edges, and our DFT code for the host's permittivities, gap in HSE06 and competing phases, with our own scripts for the search, the relaxations and the size correction", "known_error": "As it's run here, against 16 measured levels of s and p elements on a site (12 in Si or Ge), this method was 0.09 eV off on average, or 7% of the gap (34% at worst), where guessing mid-gap is 31% off. That passed our mark. It gave no value for 2 more. The tests of the method as it's run here weren't blind: the calculation, and our rules for which values count, were refined after results on those cases had been seen, though nothing was fitted to them. Formation energies were checked only for 8 interstitial 3d metals in Si, and were 0.43 eV (16%) from measured ones on average, and mostly too low.", "formation_energies": "They are VASP's, all raised by 0.02 eV, which is our DFT code's difference from it on single points at a charge of 0, each with its own elements. That is because VASP's PAW files here are lighter."}, "values": {"host_band_gap_in_HSE06_eV": 2.11, "stable_charges": [0], "transition_levels": [], "formation_energy_with_fermi_level_at_valence_band_top_eV": {"+2": 0.52, "0": 0.04}, "formation_energy_with_fermi_level_in_mid_gap_eV": 0.04, "growth_for_these_energies": {"favours_the_defect": "most", "chemical_potentials_from_elements_at_0_K_eV": {"Se": 0.0, "S": -0.08}, "in_equilibrium_with": ["solid Cd₄SeS₃ from Alexandria"]}}, "bader_charges": {"method": "Bader's partition of r²SCAN's density in our DFT code, on VASP's structures and spins, in units of e. They are usually much smaller than formal charges.", "by_the_cell's_charge": {"0": {"guest": -0.83, "atom_that_it_replaces": -0.94, "nearest_neighbours": [{"element": "Cd", "count": 4, "mean_charge": 0.91, "in_the_perfect_crystal": 0.94}]}}}, "second_code": {"method": "Our DFT code repeated the stable states in r²SCAN as single points on VASP's structures and spins, with its own PAW files and its own energies of the elements. It then searched each for a lower electronic state, with the spin free and the atoms held. The structures, the band edges, any change in a larger supercell and any hydrogen-like estimate are taken from the first calculation, so those aren't checked.", "formation_energy_from_the_elements_in_mid_gap": {"VASP_eV": 0.1, "dft_eV": 0.12, "difference_as_percent": 23.8}, "search_by_charge": {"0": "It found no state more than 0.05 eV lower."}}}, "HSE06": {"method": {"name": "HSE06 supercell at one k-point, with the atoms relaxed from where r²SCAN left them after a search in PBEsol, and corrected for its size, with r²SCAN's changes of energy in a larger supercell of 128 atoms", "program": "Our DFT code, after the semilocal runs in VASP 6.6.1, with our own scripts for the search, the relaxations and the size correction", "known_error": "As it's run here, against 18 measured levels of s and p elements on a site (13 in Si or Ge), this method was 0.08 eV off on average, or 9% of the gap (36% at worst), and mostly too high, where guessing mid-gap is 32% off. That passed our mark. The tests of the method as it's run here weren't blind: the calculation, and our rules for which values count, were refined after results on those cases had been seen, though nothing was fitted to them."}, "values": {"host_band_gap_eV": 2.11, "stable_charges": [0], "transition_levels": []}}, "DD-RSH-CAM": {"method": {"name": "DD-RSH-CAM supercell at one k-point, with the atoms relaxed from where r²SCAN left them after a search in PBEsol, and corrected for its size, with r²SCAN's changes of energy in a larger supercell of 128 atoms", "program": "Our DFT code, after the semilocal runs in VASP 6.6.1, with our own scripts for the search, the relaxations and the size correction", "known_error": "As it's run here, against 16 measured levels of s and p elements on a site (13 in Si or Ge), this method was 0.10 eV off on average, or 10% of the gap (42% at worst), and mostly too high, where guessing mid-gap is 31% off. That passed our mark. It gave no value for 2 more. The tests of the method as it's run here weren't blind: the calculation, and our rules for which values count, were refined after results on those cases had been seen, though nothing was fitted to them."}, "values": {"host_band_gap_eV": 2.68, "stable_charges": [2, 0], "further_charges_may_be_stable": true, "transition_levels": [{"charges": "+2/0", "above_valence_band_eV": 0.16, "below_conduction_band_eV": 2.52}]}}}, "agreement": "The functionals r²SCAN, HSE06 and DD-RSH-CAM disagree on whether this defect can turn positive (a donor level): in r²SCAN and HSE06 it is stable at a charge of 0; in DD-RSH-CAM at +2 and 0. A level counts here however deep it is, and needn't dope the crystal. Further charges may be stable in DD-RSH-CAM. No level has a value in two of them. These results aren't independent: the hybrids start from r²SCAN's structures and spins, or from each other's, and try no other charge, and r²SCAN takes HSE06's band edges.", "formation_energy_from_the_elements_in_mid_gap": {"about": "The guest comes from its element at 0 K, and any atom that it replaces returns to its own, so no compound limits their chemical potentials. The Fermi level is in the middle of HSE06's gap, and each method has its own lowest charge there. The elements have r²SCAN's structures and magnetic orders in each method, but for weak moments and moves worth under 0.05 eV, and any change that r²SCAN found in a larger supercell is added in each. Unless it's noted otherwise, the r²SCAN and rev-vdW-DF2 values are VASP's, shifted by our DFT code's difference from it on single points in r²SCAN. The HSE06 value comes from the same code and supercells as its levels, with no dispersion forces. The rev-vdW-DF2 value comes from single points in VASP on r²SCAN's structures and spins, at each charge within 0.5 eV of the lowest in r²SCAN. HSE06's and rev-vdW-DF2's formation energies haven't been checked against measurements.", "r²SCAN": {"program": "VASP, shifted towards our DFT code", "charge": 0, "energy_eV": 0.12}, "HSE06": {"program": "our DFT code", "charge": 0, "energy_eV": 0.08, "by_charge_with_fermi_level_at_valence_band_top_eV": {"0": 0.08}}, "rev-vdW-DF2": {"program": "VASP, shifted towards our DFT code", "charge": 0, "energy_eV": 0.2}, "agreement": {"on_the_sign": "too near zero to tell", "spread_eV": 0.12, "spread_as_percent_of_the_mean_size": 90}}, "explaining_quantities": {"about": "These are for the first supercell, and the charges that came out stable, except those whose energy is only an estimate. Each functional relaxes from the last one's structure, and stops once it's predicted to gain under 8 meV more (16 in r²SCAN, after its first step), so distances may be a few hundredths of an Å off its own minimum, or still the last one's. One k-point can split bonds that should be equal, by as much as 6% for a soft centre in a narrow gap, and so a splitting of that size doesn't show a real distortion. A guest's move off its site may be false too. Orbitals are Kohn–Sham ones at the supercell's one k-point, which misses the band edges, and count from that functional's own valence-band top with no correction for the cell's charge, so they aren't transition levels. The nearest atoms needn't all be bonded.", "host_band_edges_on_r²SCAN's_structure_with_the_mean_potentials_aligned": {"r²SCAN": {"valence_band_top_eV": 0.0, "conduction_band_bottom_eV": 1.53}, "HSE06": {"valence_band_top_eV": -0.39, "conduction_band_bottom_eV": 1.72}}, "host_static_permittivity_in_r²SCAN_principal_values": [9.1, 9.1, 9.1], "r²SCAN": {"moments_and_shares": "within VASP's atomic spheres", "nearest_atoms_of_the_replaced_atom_Å": {"Cd": [2.54, 2.54, 2.55, 2.55]}, "by_charge": {"0": {"no_atom_moved_in_this_functional": true, "nearest_atoms_Å": {"Cd": [2.62, 2.62, 2.63, 2.63]}, "guest_off_its_site_Å": 0.01, "largest_move_of_a_host_atom_Å": 0.09, "the_cell's_moment_μB": 0, "highest_filled_orbital": {"eV": -0.04, "percent_on_the_guest": 6}, "lowest_empty_orbital": {"eV": 2.43, "percent_on_the_guest": 2}}}}, "HSE06": {"moments_and_shares": "Hirshfeld's and Voronoi's, in our DFT code", "nearest_atoms_of_the_replaced_atom_Å": {"Cd": [2.54, 2.54, 2.55, 2.55]}, "by_charge": {"0": {"no_atom_moved_in_this_functional": true, "nearest_atoms_Å": {"Cd": [2.62, 2.62, 2.63, 2.63]}, "guest_off_its_site_Å": 0.01, "largest_move_of_a_host_atom_Å": 0.09, "the_cell's_moment_μB": 0, "highest_filled_orbital": {"eV": -0.06, "percent_on_the_guest": 7}, "lowest_empty_orbital": {"eV": 3.04, "percent_on_the_guest": 2}}}}, "DD-RSH-CAM": {"moments_and_shares": "Hirshfeld's and Voronoi's, in our DFT code", "nearest_atoms_of_the_replaced_atom_Å": {"Cd": [2.54, 2.54, 2.55, 2.55]}, "by_charge": {"+2": {"nearest_atoms_Å": {"S": [2.25], "Cd": [2.74, 2.74, 2.79]}, "guest_off_its_site_Å": 0.93, "largest_move_of_a_host_atom_Å": 1.03, "the_cell's_moment_μB": 0, "highest_filled_orbital": {"eV": -0.17, "percent_on_the_guest": 3}, "lowest_empty_orbital": {"eV": 3.11, "percent_on_the_guest": 22}}, "0": {"no_atom_moved_in_this_functional": true, "nearest_atoms_Å": {"Cd": [2.62, 2.62, 2.63, 2.63]}, "guest_off_its_site_Å": 0.01, "largest_move_of_a_host_atom_Å": 0.09, "the_cell's_moment_μB": 0, "highest_filled_orbital": {"eV": -0.07, "percent_on_the_guest": 8}, "lowest_empty_orbital": {"eV": 3.66, "percent_on_the_guest": 2}}}}}, "structure": {"host": {"relaxed_in": "r²SCAN", "relaxed_by": "our DFT code", "cell": {"a": 5.878}, "sites": [["Cd", "4a", 0, 0, 0], ["S", "4c", 0.25, 0.25, 0.25]], "starting_structure": "a measured one from the Crystallography Open Database"}, "defect_in_r²SCAN": {"supercell_vectors_Å": [[-8.816, 0.0, 8.816], [0.0, 8.816, 8.816], [-8.816, 8.816, 0.0]], "the_16_nearest_atoms_from_the_guest_by_charge_Å": {"0": [["Cd", 1.51, -1.51, 1.52], ["Cd", -1.52, -1.51, -1.51], ["Cd", -1.52, 1.52, 1.52], ["Cd", 1.51, 1.52, -1.52], ["S", 2.95, 2.95, 0.01], ["S", 0.0, -2.95, -2.95], ["S", 2.95, -0.01, -2.95], ["S", -2.95, 2.95, 0.0], ["S", 2.95, -2.95, 0.0], ["S", -0.01, 2.95, -2.95], ["S", 2.95, 0.0, 2.95], ["S", -2.95, 0.0, -2.95], ["S", 0.01, 2.95, 2.96], ["S", -2.95, -2.95, 0.01], ["S", -2.95, -0.01, 2.95], ["S", -0.01, -2.95, 2.95]]}}}, "notes": {"on all the methods": ["Charges from +2 to −2 were calculated, in a supercell of 54 atoms whose images lie 12.5 Å apart. There, at one mean-value k-point, away from Γ, VASP relaxed 34 defect structures with PBEsol, and then, with r²SCAN, the best at each charge that the defect held. A relaxation stops, often at its first step in the second functional, once it is predicted to gain under 4 meV more in the first or 8 meV in the second (16 after its first step), and that gain is counted. One that runs out of steps may have up to 50 meV left. The size correction (after Kumagai and Oba) uses a static permittivity of 9.1. Of the structures in PBEsol, 16 began from random distortions, at charges of +2 and 0, and twelve of these came to no usable end. Where PBEsol left other forms near the best there, the lowest few were relaxed in r²SCAN too. Last, one in PBEsol began from the best structure of a nearby charge. That stage found no clearly lower state that is counted.", "An electron that might trap itself beside it wasn't sought.", "Only the nearest neighbours are listed, so longer bonds may be left out.", "Every value leaves out spin–orbit coupling, which in r²SCAN narrows the host's gap by 0.02 eV (1%).", "The host was relaxed with its symmetry kept. On a coarser k-mesh that both codes took, VASP's gap with the supercell's PAW files differs from our DFT code's in HSE06 by −0.006 eV (−0.3%), and in DD-RSH-CAM by +0.008 eV (+0.3%).", "DD-RSH-CAM's share of exact exchange comes from the electronic permittivity in r²SCAN, and wasn't made self-consistent. Fitted to the screening in the random-phase approximation on r²SCAN's bands, its inverse range is 1.23 Å⁻¹.", "The search can still miss a lower structure. In 91 settled defects of a random sample, twelve further random starting structures at each charge that they held lowered the least energy at some Fermi level by over 0.1 eV in 11, in r²SCAN's first supercell. The median of those falls was 0.4 eV (17% of the gap), and the largest 1.9 eV. Counting unstable charges too, 27 of 424 states fell by over 0.1 eV. This record's values include no such further random structures.", "To scale any error here, 0.1 eV is 4.7% of this crystal's gap in HSE06. The tests and other runs of ours that the methods' notes cite mostly used earlier builds of the programs."], "on r²SCAN": ["Aligned by the mean electrostatic potential, HSE06's valence-band top lies 0.39 eV below r²SCAN's, and its conduction-band bottom 0.19 eV above r²SCAN's, whose gap is 1.53 eV with the supercell's settings. Unless it is said below, a deep level stays put while those edges move, so its depth changes by that edge's shift.", "With r²SCAN, VASP also relaxed the states that are stable or nearly so in a larger supercell, of 128 atoms whose images lie 16.6 Å apart, and corrected them likewise. That changed their energies by −0.01 eV at 0. The results include those changes, while the structures are the first cell's. Any other charge takes the change of the nearest one that was repeated. Counting from the valence-band top, the first cell alone gave no level in the gap.", "The defect is neutral at every Fermi level, with no level in the gap. No positive state was found to be stable in the gap (though the crossing (+2/0) lies only 0.24 eV inside the valence band).", "At a charge of 0, it has 4 Cd at 2.63 Å, where S had 4 Cd at 2.55 Å.", "At a charge of +2 it or the atoms near it can rearrange, but the best such structure that was found misses being stable by 0.48 eV where it comes nearest: it has 1 S at 2.29 Å and 3 Cd at 2.74 to 2.78 Å, where S had 4 Cd at 2.55 Å (of which 1 Cd is now 3.68 Å away), and lies 0.9 Å off the site, and one S atom has moved 1.0 Å towards the defect's site.", "The chemical potentials rest on energies at 0 K in r²SCAN, by our DFT code, of the elements, the host and any competing phases, each relaxed within its symmetry and searched for lower magnetic states in small cells. Those phases were picked from lists of known and predicted crystals by earlier calculations and learned potentials' estimates, so one may have been missed. Unmeasured cells that seem to be only the host with a little of the guest weren't counted.", "The formation energy depends only on the difference between the two chemical potentials, and other pairs may give the same.", "The potentials depend on a compound of which our lists have no measured structure. If it isn't really so stable, the defect would usually cost less."], "on HSE06": ["Our DFT code then relaxed the perfect cell and two of the defect's structures in HSE06, on the same lattice. The perfect cell's atoms hardly moved. The valence-band top is the perfect cell's highest level, moved by HSE06's step from its k-point to the true top, and the gap of 2.1 eV is HSE06's by our DFT code.", "At each structure's end our DFT code searched for a lower electronic state, with the net spin free. The atoms were held in that search, so it can miss a state that is lower only once they have moved. For the states that count it found none more than 0.03 eV lower.", "With r²SCAN, VASP also relaxed the states that are stable or nearly so in a larger supercell, of 128 atoms whose images lie 16.6 Å apart, and corrected them likewise. That changed their energies by −0.01 eV at 0. HSE06 wasn't run in that cell, and its energies at those charges are given the same changes. Any other charge takes the change of the nearest one that was repeated.", "The defect is neutral at every Fermi level, with no level found in the gap. No positive state was found to be stable in the gap (though the crossing (+2/0) lies only 0.15 eV inside the valence band). No negative state was found to be stable in the gap.", "Counting from the valence-band top, the study from r²SCAN's energies, in the same gap, has no level in the gap.", "At a charge of 0, it has 4 Cd at 2.63 Å, where S had 4 Cd at 2.55 Å.", "At a charge of +2 it can rearrange, but the best such structure that was found misses being stable by 0.31 eV where it comes nearest: it has 1 S at 2.26 Å and 2 Cd at 2.74 Å, where S had 4 Cd at 2.55 Å (of which 2 Cd are now 2.79 to 3.74 Å away), and lies 0.9 Å off the site, and one S atom has moved 1.0 Å towards the defect's site.", "The defect's own relaxation in HSE06 gained 0.01 eV at +2 and 0.00 eV at 0."], "on DD-RSH-CAM": ["Our DFT code then relaxed the perfect cell and two of the defect's structures in DD-RSH-CAM, on the same lattice. The perfect cell's atoms hardly moved. The valence-band top is the perfect cell's highest level, moved by DD-RSH-CAM's step from its k-point to the true top, and the gap of 2.7 eV is DD-RSH-CAM's by our DFT code. DD-RSH-CAM's share of exact exchange falls from 100% at short range to 18% at long range, which is the inverse of the crystal's electronic permittivity, and is half way between at 0.4 Å.", "At each structure's end our DFT code searched for a lower electronic state, with the net spin free. The atoms were held in that search, so it can miss a state that is lower only once they have moved. For the states that count it found none more than 0.03 eV lower.", "With r²SCAN, VASP also relaxed the states that are stable or nearly so in a larger supercell, of 128 atoms whose images lie 16.6 Å apart, and corrected them likewise. That changed their energies by −0.01 eV at 0. DD-RSH-CAM wasn't run in that cell, and its energies at those charges are given the same changes. Any other charge takes the change of the nearest one that was repeated.", "As the Fermi level rises through the gap, the defect's charge goes from +2 to 0. (+2/0) lies 0.16 eV above the valence-band top and 2.52 eV below the conduction-band bottom. It takes more than one electron at once, and there the charge +1 lies at most 0.16 eV higher (which is what a free hole adds to the charge of 0), so the size of any negative U isn't known. No negative state was found to be stable in the gap.", "Counting from the valence-band top, the study from r²SCAN's energies, in HSE06's gap of 2.1 eV, has no level in the gap.", "At a charge of 0, it has 4 Cd at 2.63 Å, where S had 4 Cd at 2.55 Å. At a charge of +2, it has 1 S at 2.25 Å and 2 Cd at 2.74 Å, where S had 4 Cd at 2.55 Å (of which 2 Cd are now 2.79 to 3.71 Å away), and lies 0.9 Å off the site, and one S atom has moved 1.0 Å towards the defect's site.", "The defect's own relaxation in DD-RSH-CAM gained 0.01 eV at +2 and 0.00 eV at 0.", "That near the valence-band top, and at so high a charge, (+2/0) may not lie in the gap at all, given the error of the correction for the cell's size."]}, "run_times": ["HSE06 single point, with a search for lower states, in our DFT code (54 atoms): 143 s on 8 vCPUs (AMD EPYC).", "HSE06 relaxation, with a search for lower states, in our DFT code, 3 runs (54 atoms): 67 to 257 s each on 8 vCPUs (AMD EPYC).", "HSE06 band edges of the host in our DFT code (2 atoms): 5 s on 16 vCPUs (AMD EPYC).", "DD-RSH-CAM single point, with a search for lower states, in our DFT code (54 atoms): 201 s on 8 vCPUs (AMD EPYC).", "DD-RSH-CAM relaxation, with a search for lower states, in our DFT code, 3 runs (54 atoms): 152 to 762 s each on 8 vCPUs (AMD EPYC, Intel Xeon).", "DD-RSH-CAM band edges of the host in our DFT code (2 atoms): 7 s on 16 vCPUs (AMD EPYC).", "HSE06 single point of a reference in our DFT code, 2 runs (3 to 32 atoms): 17 to 44 s each on 8 vCPUs (AMD EPYC).", "r²SCAN single point, with a search for lower states, in our DFT code, 2 runs (54 atoms): 49 to 94 s each on 8 vCPUs (AMD EPYC, Intel Xeon).", "r²SCAN single point of a reference in our DFT code, 2 runs (3 to 32 atoms): 3 to 7 s each on 8 vCPUs (AMD EPYC)."]}